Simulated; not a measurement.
{"title": "The residual resistivity of Ta (bcc) with F between the sites, 6.0 for each 100 of all its sites", "composition, at.%": {"Ta": 94.3, "F": 5.7}, "the perfect crystal": "Ta (bcc), Im-3m (229)", "series": ["The residual resistivity of Ta (bcc) with F between the sites", "The residual resistivity of Ta (bcc) with defects, about 6 for each 100 of all the crystal's sites", "The residual resistivity of conductors with F between the sites, about 6 for each 100 of all the crystal's sites"], "method": "The Kubo–Greenwood formula, summed by our own script on the levels and velocities of plane-wave PAW DFT in VASP 6.6.1, in r²SCAN, PBEsol and LDA, all on structures that PBEsol relaxed at 520 eV on 2×2×2 k-points. Each method has one self-consistent run on each cell, on 8 other inequivalent k-points, at 400 eV, with a Gaussian smearing of 0.1 eV and the PBE PAW datasets F and Ta. The runs have no spin, and no moments were tried. A periodic cell conducts perfectly by itself, so each one's conductivity, as a mean over directions, was summed with an added scattering rate η of 0.1 to 0.5 eV (a Lorentzian's half width), and fitted to 1/(ρ + aη) + cη. The result is the cells' mean ρ, and the extrapolation is our own. The atoms are at rest, so it leaves out phonons, as well as grain boundaries, surfaces, spin–orbit coupling and localisation beyond the cell.", "structures found by": "Three supercells of different shapes each had 200 Ta sites. In each, 12 F atoms were put at random, but at least 2.45 Å apart, on images of one place. That place is the lowest that the learned potential PET-MAD found for a lone one, by relaxing it from 3 holes and points between neighbours. Each cell was shaken and relaxed on PET-MAD, and PBEsol then relaxed its atoms and its cell. The disorder is frozen in, and wasn't annealed. We didn't calculate whether the crystal would hold so much, or would hold it in this form, so a real film may instead have other defects, clusters or a second phase.", "our tests": "We compared about 680 of our results with about 3 defects for each 100 sites, in PBEsol, with the dilute limit by another method and program, which they needn't match exactly. In hosts with ample carriers, about 530 defects with no spin gave a median of 0.99 times that limit, with four fifths between 0.78 and 1.22 times, and all between 0.3 and 2.5. Another 70 weak scatterers, whose limit is under 5 µΩ·cm, gave 0.8 to 2.3 times, and 34 that were run with spin 0.2 to 1.9. In semimetals and other hosts with few carriers, 46 gave 0.1 to 3.3 times. That leaves out the cases that we call unresolved and ten whose guests lay in another place, and no larger amount was compared. The functionals share these errors, so their spread is no bound on them.", "lab check": "This method narrowly passed its lab check on crystals. r²SCAN (or PBEsol, for three with moments) was off by a factor of 1.32 on average, where our limit for passing is 1.35, against the measured residual resistivities of 21 crystals with 2 to 26% of vacancies or solutes. It gave 0.6 to 1.3 times the measured value, but 3.5 times for one nitride whose perfect crystal is unstable. It put in the right order all ten pairs that differ only in amount, and whose measured values differ by over 20%. None had interstitials or exchanged atoms, and none was of NiAl, TiN, Ru, Mo, Rh or Ir.", "results": {"r²SCAN": {"the residual resistivity, in µΩ·cm": 36.4, "the same from each cell alone, µΩ·cm": [39.9, 33.8, 35.5], "the same from η of 0.2 to 0.6 eV, µΩ·cm": 37.3, "the same for the perfect crystal, which should give zero, µΩ·cm": 0.0, "states at the Fermi level, per eV and atom": 0.96, "the perfect crystal's states there": 1.2}, "PBEsol": {"the residual resistivity, in µΩ·cm": 34.7, "the same from each cell alone, µΩ·cm": [38.1, 32.4, 33.5], "the same from η of 0.2 to 0.6 eV, µΩ·cm": 35.6, "the same for the perfect crystal, which should give zero, µΩ·cm": 0.0, "states at the Fermi level, per eV and atom": 1.0, "the perfect crystal's states there": 1.3}, "LDA": {"the residual resistivity, in µΩ·cm": 34.1, "the same from each cell alone, µΩ·cm": [37.5, 32.1, 32.7], "the same from η of 0.2 to 0.6 eV, µΩ·cm": 35.0, "the same for the perfect crystal, which should give zero, µΩ·cm": 0.0, "states at the Fermi level, per eV and atom": 1.0, "the perfect crystal's states there": 1.3}}, "the methods' range, as % of their mean": 7, "the resistivity over the number of defects for each 100 of all the sites, µΩ·cm": {"r²SCAN": 6.1, "PBEsol": 5.8, "LDA": 5.7}, "each element's rough share of the states at the Fermi level within the atoms' spheres, in r²SCAN, %": {"Ta": 100, "F": 0}, "the relaxed cells, in PBEsol": {"density, g/cm³": 16.7, "the perfect crystal's density, g/cm³": 17.1, "swelling over the perfect crystal with as many sites, % by volume (unsure by 0.5 points or more)": 3.4, "a guest's mean number of host atoms within 1.25 times its distance from the second nearest": {"Ta": 5.2}, "the largest principal strain of any cell against the perfect crystal, at equal volumes, % (unsure by up to 2 points)": 0.5, "rms move of the atoms from their sites, Å": 0.16, "shortest and typical distance from an atom of the first element to the nearest of the second, Å": {"F–F": [2.18, 3.77], "F–Ta": [2.03, 2.07], "Ta–Ta": [2.56, 2.75]}}, "the first cell": {"vectors, Å": [[-3.316, -6.593, -13.251], [3.314, -13.196, 6.63], [-14.93, -1.653, 4.974]], "atoms, Å": [["F", -3.28, -13.25, -1.65], ["F", -16.6, -11.49, -5.25], ["F", -1.64, -9.91, 1.51], ["F", -8.26, -19.82, -3.3], ["F", -6.68, -6.58, 1.7], ["F", -9.98, -8.19, -1.64], ["F", -11.62, -16.51, 6.58], ["F", -3.32, -9.8, -5.02], ["F", -9.98, -8.27, 6.65], ["F", -5.03, -14.77, -6.63], ["F", -11.63, -13.22, 1.34], ["F", -11.62, -13.32, 3.6], ["Ta", -10.33, -19.79, -3.29], ["Ta", -8.29, -18.1, -4.99], ["Ta", -6.68, -16.53, -6.61], ["Ta", -6.2, -19.76, -3.29], ["Ta", -4.92, -18.09, -4.98], ["Ta", -3.24, -16.57, -6.68], ["Ta", -1.66, -14.83, -8.32], ["Ta", -1.63, -18.13, -5.0], ["Ta", -14.95, -14.83, -4.95], ["Ta", -13.19, -12.81, -6.66], ["Ta", -14.95, -18.14, -1.67], ["Ta", -13.29, -16.5, -3.33], ["Ta", -11.53, -14.87, -4.88], ["Ta", -9.93, -13.19, -6.57], ["Ta", -8.29, -11.5, -8.21], ["Ta", -6.68, -9.86, -9.96], ["Ta", -5.01, -8.19, -11.68], ["Ta", -13.31, -19.8, -0.02], ["Ta", -11.69, -18.14, -1.65], ["Ta", -9.96, -16.5, -3.29], ["Ta", -8.31, -14.87, -4.91], ["Ta", -6.69, -13.15, -6.6], ["Ta", -5.07, -11.56, -8.33], ["Ta", -3.71, -9.85, -9.98], ["Ta", -8.31, -18.1, -1.59], ["Ta", -6.66, -16.53, -3.23], ["Ta", -5.01, -14.88, -4.59], ["Ta", -3.28, -13.13, -6.69], ["Ta", -1.63, -11.6, -8.32], ["Ta", -4.92, -18.11, -1.6], ["Ta", -3.28, -16.51, -3.29], ["Ta", -1.63, -14.87, -5.03], ["Ta", 0.0, -16.51, -3.34], ["Ta", -16.6, -9.8, -6.73], ["Ta", -14.98, -8.25, -8.29], ["Ta", -14.57, -11.48, -4.92], ["Ta", -13.21, -9.81, -6.63], ["Ta", -11.58, -8.26, -8.23], ["Ta", -14.94, -14.86, -1.72], ["Ta", -13.21, -13.2, -3.28], ["Ta", -11.53, -11.5, -4.93], ["Ta", -9.93, -9.85, -6.57], ["Ta", -8.26, -8.25, -8.22], ["Ta", -6.6, -6.57, -9.97], ["Ta", -13.3, -16.55, -0.06], ["Ta", -11.61, -14.86, -1.69], ["Ta", -9.93, -13.19, -3.29], ["Ta", -8.3, -11.54, -4.95], ["Ta", -6.66, -9.89, -6.63], ["Ta", -5.05, -8.18, -8.31], ["Ta", -3.35, -6.57, -9.99], ["Ta", -11.63, -18.17, 1.66], ["Ta", -9.94, -16.54, -0.03], ["Ta", -8.29, -14.85, -1.63], ["Ta", -6.68, -13.17, -3.27], ["Ta", -5.09, -11.55, -5.0], ["Ta", -3.32, -9.89, -7.08], ["Ta", -16.58, -9.8, -3.34], ["Ta", -8.3, -18.14, 1.63], ["Ta", -6.67, -16.5, 0.02], ["Ta", -5.06, -14.91, -1.61], ["Ta", -3.29, -13.14, -3.7], ["Ta", -1.56, -11.57, -5.08], ["Ta", -3.35, -16.53, 0.02], ["Ta", -1.65, -14.95, -1.67], ["Ta", -0.04, -13.24, -3.37], ["Ta", -0.05, -16.56, -0.03], ["Ta", -14.95, -8.21, -5.0], ["Ta", -13.28, -6.61, -6.64], ["Ta", -14.95, -11.54, -1.71], ["Ta", -13.25, -9.86, -3.31], ["Ta", -11.6, -8.2, -4.97], ["Ta", -9.94, -6.58, -6.6], ["Ta", -13.35, -13.19, -0.09], ["Ta", -11.6, -11.52, -1.67], ["Ta", -9.94, -9.93, -3.35], ["Ta", -8.27, -8.24, -4.97], ["Ta", -6.62, -6.59, -6.61], ["Ta", -4.97, -4.93, -8.3], ["Ta", -13.32, -16.55, 3.35], ["Ta", -11.62, -15.28, 1.6], ["Ta", -9.9, -13.18, -0.06], ["Ta", -8.27, -11.53, -1.65], ["Ta", -6.59, -9.92, -3.33], ["Ta", -4.99, -8.19, -5.01], ["Ta", -3.3, -6.59, -6.66], ["Ta", -9.92, -16.53, 3.36], ["Ta", -8.29, -14.87, 1.65], ["Ta", -6.66, -13.19, 0.03], ["Ta", -5.05, -11.54, -1.59], ["Ta", -3.3, -9.93, -2.96], ["Ta", -1.63, -8.2, -5.0], ["Ta", -6.62, -16.53, 3.31], ["Ta", -5.04, -14.92, 1.72], ["Ta", -3.44, -13.27, 0.4], ["Ta", -1.61, -11.59, -1.62], ["Ta", -0.04, -9.88, -3.33], ["Ta", -1.71, -14.95, 1.72], ["Ta", -0.11, -13.28, 0.0], ["Ta", 1.25, -14.91, 1.67], ["Ta", -16.61, -6.62, -3.34], ["Ta", -14.97, -8.21, -1.66], ["Ta", -13.32, -6.57, -3.36], ["Ta", -13.36, -9.88, -0.01], ["Ta", -12.03, -8.2, -1.67], ["Ta", -9.96, -6.54, -3.4], ["Ta", -8.31, -4.96, -4.99], ["Ta", -13.67, -13.23, 3.32], ["Ta", -11.61, -11.17, 1.6], ["Ta", -9.93, -9.88, 0.01], ["Ta", -7.93, -8.29, -1.72], ["Ta", -6.58, -6.59, -3.39], ["Ta", -4.98, -4.99, -5.0], ["Ta", -11.64, -14.92, 5.01], ["Ta", -9.55, -13.22, 3.36], ["Ta", -8.27, -11.5, 1.65], ["Ta", -6.58, -9.89, 0.03], ["Ta", -4.92, -8.25, -1.68], ["Ta", -3.28, -6.61, -3.34], ["Ta", -1.68, -4.97, -4.97], ["Ta", -12.87, -3.33, 0.01], ["Ta", -8.16, -14.86, 4.99], ["Ta", -6.62, -13.19, 3.36], ["Ta", -5.01, -11.51, 1.75], ["Ta", -3.35, -9.91, 0.02], ["Ta", -1.65, -8.21, -1.63], ["Ta", -4.96, -14.87, 5.04], ["Ta", -3.38, -13.27, 3.44], ["Ta", -1.69, -11.94, 1.78], ["Ta", 0.02, -9.89, 0.0], ["Ta", -1.69, -14.87, 5.02], ["Ta", -0.03, -13.24, 3.39], ["Ta", 1.6, -11.62, 1.65], ["Ta", -14.96, -5.03, -1.7], ["Ta", -14.94, -8.22, 1.65], ["Ta", -13.31, -6.55, 0.03], ["Ta", -11.57, -4.98, -1.68], ["Ta", -13.29, -9.88, 3.3], ["Ta", -11.62, -8.22, 1.66], ["Ta", -9.9, -6.53, 0.05], ["Ta", -8.28, -4.94, -1.72], ["Ta", -6.67, -3.34, -3.3], ["Ta", -11.66, -11.54, 4.98], ["Ta", -9.93, -9.9, 3.31], ["Ta", -8.31, -8.27, 1.67], ["Ta", -6.56, -6.56, -0.35], ["Ta", -4.94, -4.92, -1.71], ["Ta", -3.36, -3.37, -3.28], ["Ta", -11.64, -14.83, 8.34], ["Ta", -9.95, -13.27, 6.62], ["Ta", -8.23, -11.57, 5.0], ["Ta", -6.61, -9.87, 3.36], ["Ta", -4.92, -8.27, 1.68], ["Ta", -3.34, -6.53, -0.04], ["Ta", -1.65, -4.94, -1.68], ["Ta", -8.28, -14.87, 8.29], ["Ta", -6.59, -13.22, 6.68], ["Ta", -4.98, -11.54, 5.05], ["Ta", -3.4, -9.91, 3.38], ["Ta", -1.67, -7.85, 1.65], ["Ta", 0.04, -6.56, -0.06], ["Ta", -3.29, -13.18, 6.66], ["Ta", -1.66, -11.55, 4.99], ["Ta", 0.07, -9.93, 3.32], ["Ta", 0.01, -13.17, 6.62], ["Ta", 1.68, -11.56, 4.97], ["Ta", -14.93, -5.02, 1.72], ["Ta", -13.28, -6.61, 3.32], ["Ta", -11.53, -4.98, 1.71], ["Ta", -9.9, -3.33, 0.01], ["Ta", -13.26, -9.89, 6.6], ["Ta", -11.66, -8.27, 4.9], ["Ta", -9.93, -6.58, 3.33], ["Ta", -8.31, -4.88, 1.68], ["Ta", -6.64, -3.3, 0.01], ["Ta", -11.68, -11.61, 8.29], ["Ta", -9.96, -10.32, 6.65], ["Ta", -8.28, -8.28, 4.98], ["Ta", -6.62, -6.6, 3.75], ["Ta", -4.94, -4.87, 1.64], ["Ta", -3.33, -3.25, -0.03], ["Ta", -1.67, -1.66, -1.68], ["Ta", -10.01, -13.2, 9.93], ["Ta", -8.31, -11.59, 8.29], ["Ta", -6.62, -9.91, 6.67], ["Ta", -4.96, -8.27, 5.04], ["Ta", -3.39, -6.53, 3.31], ["Ta", -1.73, -4.91, 1.57], ["Ta", -0.01, -3.28, -0.06], ["Ta", -1.65, -8.24, 4.56], ["Ta", 0.04, -6.51, 3.26], ["Ta", -13.27, -3.31, 3.31], ["Ta", -13.24, -6.61, 6.52], ["Ta", -11.6, -4.89, 4.92], ["Ta", -9.94, -3.26, 3.32], ["Ta", -8.26, -1.71, 1.63], ["Ta", -11.58, -11.43, -8.26], ["Ta", -6.6, -3.28, 3.34], ["Ta", -4.95, -1.66, 1.63], ["Ta", -11.63, -14.83, 11.55]]}, "run_times": ["relaxations with the learned potential PET-MAD, and not DFT, 5 runs (55 to 212 atoms): 32 to 132 s each on 4 vCPUs (AMD EPYC, Intel Xeon).", "PBEsol relaxation, in VASP, 8 runs (200 to 212 atoms): 590 to 14,260 s each on 32 vCPUs (AMD EPYC, Intel Xeon).", "r²SCAN single point with optical matrix elements, in VASP, 6 runs (200 to 212 atoms): 2,791 to 3,677 s each on 32 vCPUs (AMD EPYC, Intel Xeon).", "PBEsol single point with optical matrix elements, in VASP, 6 runs (200 to 212 atoms): 971 to 2,713 s each on 32 vCPUs (AMD EPYC, Intel Xeon).", "LDA single point with optical matrix elements, in VASP, 6 runs (200 to 212 atoms): 1,399 to 3,667 s each on 32 vCPUs (AMD EPYC)."]}